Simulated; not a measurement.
{"formula": "ZnGeAsP", "space_group": "R3m", "property": "Seebeck coefficient against doping and temperature", "of": {"carriers": "electrons"}, "method": {"name": "Boltzmann equation at a constant relaxation time, on HSE06's bands with spin–orbit coupling", "program": "The DFT code and BoltzTraP2 26.3.1", "known_error": "In our tests on five undoped semimetals at 300 K, it had the wrong sign in two, and missed the measured coefficients by 8 to 79 μV/K, while it gave another, Fe₂VAl, a false gap of about 1 eV. In later tests with the DFT code on ScAs and WSi₂, whose bands overlap by over 1 eV, it had the right signs, and missed their small coefficients by up to 7 μV/K. In our tests on 16 doped crystals with gaps under 1 eV in r²SCAN, it missed 66 measured coefficients by 20 μV/K in the median, and nine in ten by under 70. Our tests had bands that were fitted to HSE06's levels at fewer k-points."}, "notes": ["The undoped values hang on the gap, and the coefficient above all on the assumption that electrons and holes have the same relaxation time.", "Each mass is that of one parabolic band with as many electrons and the same conductivity or Seebeck coefficient. Those are of the electrons alone, and count the undoped crystal's own among them.", "The values without an axis are for grains of all orientations side by side.", "While one sign of carrier conducts, the coefficient depends on how the relaxation time changes with energy, and not on its length. The second set of values has scattering in proportion to the density of states, which in doped crystals missed measurements by more, nearly always falling short, and sometimes had the wrong sign.", "Doping only moves the Fermi level in the static crystal's bands, which is crude at 10²¹ per cm³. Phonon drag and polarons are left out, and whether the crystal can be so doped or so heated isn't calculated."], "caution": "Some of these results are doubtful; see the notes after them.", "structure": {"cell": {"a": 3.927, "c": 19.224}, "sites": [["Zn", "3a", 0, 0, 0], ["Ge", "3a", 0, 0, 0.4774], ["As", "3a", 0, 0, 0.8661], ["P", "3a", 0, 0, 0.3593]], "relaxed_in": "r²SCAN", "starting_structure": "a calculated one from the Alexandria database"}, "values": {"net_doping_per_cm3": [1e+18, 1e+19, 1e+20, 1e+21], "seebeck_coefficient_microvolt_per_K": {"300 K": [-68, -71, -70, null], "600 K": [-46, -99, -119, null], "900 K": [-65, -102, -159, null]}, "seebeck_coefficient_with_scattering_by_density_of_states_microvolt_per_K": {"300 K": [-110, -38, 36, null], "600 K": [-90, -63, 28, null], "900 K": [-73, -62, 3, null]}, "seebeck_coefficient_by_axis_microvolt_per_K": {"a": {"300 K": [-64, -71, -65, null], "600 K": [-40, -96, -114, null], "900 K": [-54, -92, -155, null]}, "c": {"300 K": [-90, -72, -88, null], "600 K": [-76, -115, -138, null], "900 K": [-120, -148, -174, null]}}, "conductivity_over_relaxation_time_1e18_per_ohm_m_s": {"300 K": [0.72, 2.3, 15, null], "600 K": [2.1, 2.8, 15, null], "900 K": [4.2, 4.7, 15, null]}, "conductivity_over_relaxation_time_by_axis_1e18_per_ohm_m_s": {"a": {"300 K": [0.91, 2.8, 18, null], "600 K": [2.6, 3.5, 18, null], "900 K": [5.3, 5.8, 17, null]}, "c": {"300 K": [0.34, 1.2, 9.1, null], "600 K": [1.0, 1.4, 9.0, null], "900 K": [2.1, 2.4, 8.9, null]}}, "undoped_seebeck_coefficient_microvolt_per_K": {"300 K": -42, "600 K": -36, "900 K": -60}, "undoped_seebeck_coefficient_with_scattering_by_density_of_states_microvolt_per_K": {"300 K": -119, "600 K": -93, "900 K": -74}, "undoped_seebeck_coefficient_by_axis_microvolt_per_K": {"a": {"300 K": -37, "600 K": -30, "900 K": -49}, "c": {"300 K": -67, "600 K": -69, "900 K": -116}}, "undoped_conductivity_over_relaxation_time_1e18_per_ohm_m_s": {"300 K": 0.66, "600 K": 2.0, "900 K": 4.2}, "undoped_conductivity_over_relaxation_time_by_axis_1e18_per_ohm_m_s": {"a": {"300 K": 0.83, "600 K": 2.6, "900 K": 5.3}, "c": {"300 K": 0.3, "600 K": 0.98, "900 K": 2.1}}, "undoped_carriers_of_each_sign_per_cm3": {"300 K": 2e+18, "600 K": 7.2e+18, "900 K": 1.8e+19}, "fermi_level_above_the_conduction_band_bottom_eV": {"300 K": [0.03, 0.12, 0.38, null], "600 K": [0.07, 0.12, 0.35, null], "900 K": [0.11, 0.13, 0.31, null]}, "conductivity_mass_in_electron_masses": {"300 K": [0.11, 0.13, 0.18, null], "600 K": [0.13, 0.14, 0.19, null], "900 K": [0.16, 0.16, 0.2, null]}, "seebeck_mass_in_electron_masses": {"300 K": [0.12, 0.12, 0.51, null], "600 K": [0.14, 0.15, 0.48, null], "900 K": [0.25, 0.26, 0.5, null]}, "highest_power_factor_over_relaxation_time_1e10_W_per_m_K2_s": {"300 K": 9.0, "600 K": 30, "900 K": 58}, "doping_at_that_power_factor_per_cm3": {"300 K": 2e+20, "600 K": 3e+20, "900 K": 4e+20}, "seebeck_coefficient_at_that_power_factor_microvolt_per_K": {"300 K": -58, "600 K": -83, "900 K": -111}, "with_a_coefficient_of_at_least_100_microvolt_per_K": {"highest_power_factor_over_relaxation_time_1e10_W_per_m_K2_s": {"600 K": 29}, "doping_at_that_power_factor_per_cm3": {"600 K": 2e+20}, "seebeck_coefficient_at_that_power_factor_microvolt_per_K": {"600 K": -101}}, "gap_of_these_bands_eV": 0.01}, "ground_state": {"method": "r²SCAN", "program": "dft", "energy_above_hull_meV_per_atom": 48, "magnetic_order": "none"}, "notes_on_the_results": {"notes": ["Those differ slightly, which adds to the error of any difference between the runs, and can by itself fail a check.", "HSE06's levels were calculated at every k-point. A rough fit to them, from r²SCAN's bands, served only to choose the first of those k-points.", "The bands have next to no gap or overlap, against an overlap of 0.02 eV in r²SCAN with spin–orbit coupling. A narrow gap or an overlap can change much with the method, and these results with it.", "Within 0.3 eV of their bottom, the conduction bands have minima at Γ (one valley).", "The sums count the calculated bands' states within 1.2 eV of the band edges, with BoltzTraP2's limit on the Fermi function's argument (fd._FD_XMAX) set to 60. For the second set, our script finds the mean squared velocity at each energy in bins of 0.005 meV, on up to eight randomly shifted k-meshes.", "BoltzTraP2 interpolated the bands from 274 k-points that symmetry leaves distinct, and misses further points near the edges by about 3 meV. As a check, the sums were repeated with those further points in the interpolation, and on a coarser mesh of the interpolated bands, each time with other random shifts. That changes the given tables of Seebeck coefficients and conductivities by 9% or less, with a coefficient's size taken as at least 86 μV/K and at most 500.", "If the real crystal has a gap, even HSE06 may leave it too narrow or closed, since the structure was relaxed without one, which can move the bonds that set it.", "The undoped crystal's own electrons and holes change the coefficient by 10 μV/K or more up to 10¹⁸ per cm³ at 300 K, up to 10¹⁹ at 600 K and up to 10¹⁹ at 900 K, and the second set's often at heavier doping and lower temperature too. Those values hang on the gap, and on giving electrons and holes the same relaxation time.", "A null Seebeck coefficient at one doping is where the Fermi level would lie over 0.5 eV beyond the gap, which wasn't calculated.", "The highest power factor is sought among the dopings of 10¹⁷ to 10²¹ per cm³ that give the coefficient the carriers' own sign, and leave the Fermi level within 0.5 eV of the gap. At 600 and 900 K it is still rising at one of those limits. At 300 and 600 K its coefficient is under 100 μV/K in size, so the carriers' own conduction of heat would leave a poor thermoelectric.", "The remaining notes are on the crystal's structure and ground state.", "Another structure of this formula, one from the Materials Project in space group I2_12_12_1, lies 41 meV per atom below the crystal.", "The ground state's bands, in r²SCAN, touch or overlap only slightly, and that functional can close a real gap."]}, "run_times": {"this_property": ["r²SCAN+SOC single point with band energies, 6 runs (4 atoms, 784 k-points): from 9 s (bands at 16 k-points) to 22 s (bands at 237 k-points) on 16 vCPUs (AMD EPYC), summing to 81 s.", "Gaussian-process model of a hybrid's correction to the bands, 5 runs: 2 s each on 4 vCPUs (AMD EPYC), summing to 10 s.", "HSE06+SOC single point with band energies, 4 runs (4 atoms, 108 k-points, light settings): from 70 s to 83 s (both of those: bands at 20 k-points) on 16 vCPUs (AMD EPYC), summing to 5.3 min.", "HSE06+SOC single point with band energies, 3 runs (4 atoms, 108 k-points, light settings): from 12 min (bands at 5 k-points) to 32 min (bands at 177 k-points) on 16 vCPUs (Intel Xeon), summing to 72 min.", "BoltzTraP2, band interpolation and Boltzmann transport, 3 runs (4 atoms, 8 bands): from 40 s (302 irreducible k-points) to 77 s (274 irreducible k-points) on 4 vCPUs, summing to 2.9 min.", "BoltzTraP2, band interpolation and search for valleys (4 atoms, 8 bands, 274 irreducible k-points): 34 s on 4 vCPUs (Intel Xeon).", "Together these used 21 vCPU-hours."]}}